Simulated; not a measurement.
{"formula": "K2UCl5", "space_group": "Pnma", "property": "electric field gradients and quadrupole couplings", "method": {"name": "r²SCAN+U (U = 1 eV on uranium)", "program": "dft", "known_error": "In our tests on 74 crystals, none a known magnet or with a U, 83 quadrupole couplings lay typically 10% from the measured ones, but small ones can be far off, and in four salts with nearly degenerate d orbitals Fe's Mössbauer splittings were mostly 1.6 to 3 times too large."}, "notes": ["The gradients are for atoms at rest. Vzz is the tensor's principal value of largest size. A coupling is the size of eQVzz/h, for the isotope's tabulated quadrupole moment Q (Stone, IAEA, INDC(NDS)-0833, 2021). A site's number counts its element's sites in the structure's order.", "Spin–orbit coupling is left out, which can move the gradients at and beside U. In our tests it moved some heavy elements' by next to nothing, and Bi's in Bi₂Se₃ by over half.", "The gradients are those of the magnetic state, whose order, uneven filling of the orbitals or slight distortion can give a site a gradient or an asymmetry that the structure's symmetry forbids. Where it makes a site's atoms differ, the largest is given. An NQR line leaves out the hyperfine field of that order, which would split it.", "The remaining notes are on the crystal's structure and ground state.", "The ground state's moments on uranium are the spins alone, without the orbital moments that spin–orbit coupling brings. The real moments on uranium, and their order, may be quite different, or they may vanish.", "In our tests on UO₂, CeO₂ and CeF₃, the gap in r²SCAN+U was about 1 to 3 eV too narrow (against the measured gaps in Chen and Kaltsoyannis, J. Phys. Chem. C 126, 11426, 2022; Lukens et al., Chemical Science, 2023; and Itoh et al., Journal of Luminescence, 2009).", "With spin–orbit coupling a gap in r²SCAN+U is usually too narrow, so it needn't be nearer the real one than the gap without.", "r²SCAN+U can choose the wrong magnetic order, or give one to a crystal that really has none."], "caution": "Some of these results are doubtful; see the notes after them.", "values": {"sites": {"K": {"Vzz_1e21_V_per_m2": 0.82, "asymmetry": 0.9, "isotope": "39K", "quadrupole_coupling_size_MHz": 1.19, "highest_NQR_line_MHz": 0.673}, "U": {"Vzz_1e21_V_per_m2": null}, "Cl1": {"Vzz_1e21_V_per_m2": 3.2, "asymmetry": 0.35, "Vzz_axis": "along c (towards a neighbouring U)", "isotope": "35Cl", "quadrupole_coupling_size_MHz": 6.31, "highest_NQR_line_MHz": 3.22}, "Cl2": {"Vzz_1e21_V_per_m2": 2.46, "asymmetry": 0.23, "Vzz_axis": "towards a neighbouring U", "isotope": "35Cl", "quadrupole_coupling_size_MHz": 4.86, "highest_NQR_line_MHz": 2.45}, "Cl3": {"Vzz_1e21_V_per_m2": -3.18, "asymmetry": 0.95, "Vzz_axis": "at 88° to its shortest bond (to U)", "isotope": "35Cl", "quadrupole_coupling_size_MHz": 6.29, "highest_NQR_line_MHz": 3.58}, "Cl4": {"Vzz_1e21_V_per_m2": -3.34, "asymmetry": 0.81, "Vzz_axis": "at 88° to its shortest bond (to U)", "isotope": "35Cl", "quadrupole_coupling_size_MHz": 6.6, "highest_NQR_line_MHz": 3.64}}}, "structure": {"cell": {"a": 12.808, "b": 8.807, "c": 8.019}, "sites": [["K", "8d", 0.1724, 0.0044, 0.0452], ["U", "4c", 0.0049, 0.25, 0.5764], ["Cl", "4c", 0.0069, 0.25, 0.9292], ["Cl", "4c", 0.1804, 0.25, 0.3669], ["Cl", "4c", 0.2927, 0.25, 0.8286], ["Cl", "8d", 0.0827, 0.5434, 0.6631]], "relaxed_in": "r²SCAN+U (U = 1 eV on uranium)", "starting_structure": "a calculated one from the Materials Project"}, "ground_state": {"method": "r²SCAN+U", "program": "dft", "energy_above_hull_meV_per_atom": 0, "magnetic_order": "ferromagnetic", "kind_of_order_is_decided_in_this_method": false}, "notes_on_the_results": {"notes": ["In 10²¹ V/m², Vzz comes out as −12.9 (asymmetry 0.27) at U. That isn't given as a value, since the f shell may be partly filled, and this calculation can't be relied on for which of its orbitals are filled.", "By Löwdin's projections, Cl1's p orbital along the axis of Vzz holds 1.81 electrons, and the two across it 1.91 each on average; Cl3's p orbital along the axis of Vzz holds 1.91 electrons, and the two across it 1.85 each on average; Cl4's p orbital along the axis of Vzz holds 1.88 electrons, and the two across it 1.80 each on average. These counts move charge from anions to cations, so they compare only between sites with like neighbours, and to about 0.03 electron. In our tests an imbalance of under 0.2 electron followed the gradient poorly.", "Where the asymmetry is near 1, Vzz's sign and axis say little.", "The remaining notes are on the crystal's structure and ground state.", "The magnetic order is undecided, since the lowest states are too close to rank with confidence.", "The electrons with a U may settle in several states, and this is the lowest that a search found in this cell.", "The ground state's band edges weren't searched for again with spin–orbit coupling, so its gap with that may be too wide."]}, "run_times": {"this_property": ["r²SCAN+U single point with electric field gradients (32 atoms, 48 k-points, spin-polarised): 1.8 min on 16 vCPUs (AMD EPYC).", "r²SCAN+U single point (32 atoms, 48 k-points, spin-polarised): 2.0 min on 16 vCPUs (AMD EPYC).", "Together these used 62 vCPU-minutes."]}}